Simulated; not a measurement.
{"material": "amorphous SiO₂/largely crystalline HfO₂ with an oxide layer of 50% Ca and 50% La", "family": "dipole layers between amorphous silica and largely crystalline hafnia", "design": {"dopant": "Ca", "codopant": "La", "share": 50}, "added_cations_1e14_per_cm2": {"Ca": 3.63, "La": 3.63}, "method": "Learned potentials made this structure. NEP89 quenched the two films, and PET-MAD relaxed them, and then, with every mass set to 25 u, melted the middle of the stack at 5000 K, held it at 3200 K for 4.5 ps, cooled it to 1400 K in 9 ps and then to 100 K, and relaxed it. r²SCAN at 500 eV (PAW, Γ point, dipole correction) then relaxed it for up to 12 steps, towards 0.12 eV/Å. Atoms tagged 0 stayed where the potentials put them, and those tagged 2 moved as one body. The undoped stacks' and crystalline oxides' values were calculated beforehand in the DFT code, with the same PAW files. A threshold shift is the vacuum step of a blank, which is the same stack with a layer of HfO₂, less this stack's.", "check_against_measurements": "This method missed its check: for six elements, differences between mean shifts were 0.32 V off, where 0.25 was allowed and predicting no change gives 0.44. That supports a large change's direction, and not its size. The other quantities are unchecked. No measured shift was compared for Ca.", "limits": "There is no silicon channel, gate metal or fixed charge, and the layer was put at the interface by hand. The potentials have no explicit long-range electrostatics. PET-MAD's energies favour large dipoles more than r²SCAN's do, so it probably exaggerates differences between layers. The slab's free faces can set its gap. The melt's height is fixed by an assumed volume for each oxide, which the added thickness mostly repeats.", "note": "This is one small glass. Its step scatters from glass to glass by 0.6 to 1.2 V, depending on the layer, so only the mean of many is a prediction. A state's shares are as the DFT code divides it among the atoms, and another division would give other shares.", "zero_of_the_shifts": "The blank only adds HfO₂ to HfO₂, which should shift nothing, yet its vacuum step lies 0.26 ± 0.05 V from that of the stack with no layer, for an unknown cause. So the zero of these shifts is unsure by about that much, and those from the blank were mostly more negative than the measured ones.", "threshold_shift_of_all_cells_V": {"mean": -0.722, "standard_error": 0.076, "cells": 127, "mean_from_the_stack_with_no_layer": -0.454}, "r2SCAN": {"vacuum_step_hafnia_less_silica_eV": -0.377, "slab_gap_eV": 3.742, "highest_filled_state_shares": {"O": 0.94, "Si": 0.0, "Hf": 0.04, "La": 0.0, "Ca": 0.02}, "lowest_empty_state_shares": {"O": 0.49, "Si": 0.03, "Hf": 0.02, "La": 0.17, "Ca": 0.3}, "threshold_shift_V": -1.051, "largest_force_left_eV_per_angstrom": 0.079, "dopants": {"Ca": {"effective_coordination_number": 4.35, "oxygen_bond_angstrom": 2.291, "share_of_its_oxygens_on_Si": 0.62, "share_of_its_oxygens_on_Hf": 0.44}, "La": {"effective_coordination_number": 5.45, "oxygen_bond_angstrom": 2.417, "share_of_its_oxygens_on_Si": 0.71, "share_of_its_oxygens_on_Hf": 0.35}}, "Si_O_Si_bridges": 41, "oxygens_on_one_Si": 14, "O_O_bonds": 0}, "structure_from_the_learned_potentials": {"cell_angstrom": [10.5, 10.5, 29.0], "elements": "O Si Si Si O O O Si O O O Si Si O Si O Si Si Si O Si O O Si O O O Si Si O O O O O Si O O Si O O Si O O O O Si O O Si O O O O Si O Si O O O Si Si O O Si O O O O O O O O O O O O O O O Hf O O O Hf O O O Hf O O Hf O Hf O O O O Hf O O O Hf O O Hf O O Hf Hf Hf O O O Hf O Hf O O O O O Hf Hf Hf Hf O O O Hf Hf O O Hf O O O Hf Hf Hf O Hf O O O O O O O O La La O La O Ca Ca O Ca Ca O O La", "tags": "001111000001101110010001101001100011101001111100110101001111100011011110122121111112121212212111211222211221211221212212121221111222122211212221111111111111111111", "positions_angstrom": [[3.377, 3.662, 5.87], [4.443, 4.417, 6.854], [7.345, 6.812, 8.871], [6.361, 8.34, 13.569], [7.135, 7.079, 12.99], [2.809, 6.141, 13.834], [4.053, 10.207, 8.318], [3.452, 9.07, 7.315], [10.32, 10.194, 5.683], [0.429, 7.787, 6.966], [9.6, 4.135, 7.181], [2.179, 9.722, 12.175], [3.962, 0.221, 9.88], [0.727, 4.237, 5.226], [3.543, 4.959, 14.807], [3.722, 1.762, 9.582], [0.97, 7.725, 16.154], [1.226, 7.245, 8.315], [0.24, 4.218, 8.3], [4.735, 8.048, 13.575], [5.361, 7.169, 6.798], [0.87, 9.965, 8.138], [9.397, 2.346, 5.192], [9.466, 8.565, 9.918], [0.758, 1.449, 9.876], [4.699, 8.564, 6.411], [5.399, 1.213, 13.461], [9.644, 3.925, 5.594], [10.428, 0.563, 8.813], [0.601, 9.513, 12.465], [9.373, 10.179, 9.656], [4.219, 6.012, 6.731], [7.773, 5.666, 7.825], [6.551, 6.678, 5.806], [0.828, 2.857, 10.685], [4.478, 4.137, 13.648], [10.216, 3.755, 9.764], [0.819, 9.331, 6.638], [6.782, 9.696, 12.832], [2.749, 7.837, 8.153], [1.814, 3.294, 6.072], [8.453, 7.966, 8.807], [0.269, 2.782, 12.155], [2.647, 0.152, 13.394], [4.756, 3.671, 10.946], [3.677, 7.078, 12.822], [6.019, 4.172, 6.461], [0.948, 5.666, 8.411], [6.152, 0.603, 12.148], [5.231, 0.055, 10.879], [9.992, 1.498, 7.56], [9.062, 8.1, 11.384], [1.41, 1.772, 5.662], [3.685, 3.321, 9.785], [2.364, 9.515, 6.187], [7.235, 5.285, 6.316], [2.601, 8.058, 12.145], [2.224, 3.673, 10.419], [0.471, 7.851, 9.672], [5.09, 4.584, 12.213], [7.63, 5.993, 11.918], [4.112, 3.984, 8.378], [5.928, 7.349, 8.326], [10.37, 1.303, 5.978], [7.223, 6.225, 10.367], [2.473, 3.844, 15.228], [1.483, 3.366, 7.67], [7.363, 1.504, 11.701], [2.69, 10.116, 10.69], [9.109, 5.459, 12.217], [4.505, 6.084, 11.864], [8.346, 4.826, 5.199], [10.393, 1.145, 18.254], [3.412, 5.33, 21.99], [10.411, 0.08, 21.987], [8.571, 1.412, 20.082], [6.911, 7.858, 21.8], [3.416, 4.301, 18.176], [5.149, 4.004, 19.989], [3.412, 8.171, 19.711], [5.212, 6.702, 20.115], [1.709, 1.444, 20.061], [8.832, 9.169, 19.403], [10.412, 3.856, 23.376], [1.403, 6.204, 16.494], [8.66, 2.563, 23.747], [6.785, 4.252, 18.123], [1.662, 1.193, 22.27], [3.447, 1.539, 18.171], [5.161, 7.815, 23.755], [3.412, 3.855, 23.372], [5.169, 9.262, 19.896], [5.164, 1.192, 22.27], [0.432, 8.713, 17.366], [10.347, 6.43, 18.554], [6.883, 1.532, 18.045], [3.41, 2.604, 21.786], [8.51, 0.292, 18.207], [5.201, 1.474, 20.094], [1.666, 5.003, 23.806], [3.412, 0.077, 21.984], [8.662, 6.448, 22.287], [1.661, 2.562, 23.74], [1.719, 0.776, 16.208], [1.691, 5.413, 18.516], [8.662, 10.259, 23.804], [10.413, 5.332, 21.994], [6.906, 8.102, 19.644], [10.411, 9.112, 23.382], [1.793, 0.273, 18.237], [1.78, 6.723, 20.147], [5.162, 2.562, 23.742], [10.404, 2.608, 21.789], [8.534, 5.408, 18.355], [5.162, 5.002, 23.805], [10.466, 8.016, 19.686], [10.403, 7.859, 21.801], [8.659, 7.816, 23.762], [10.289, 7.812, 14.952], [6.91, 2.606, 21.787], [8.813, 10.46, 16.187], [8.661, 1.196, 22.272], [6.91, 2.846, 19.66], [5.164, 6.444, 22.283], [6.913, 3.855, 23.375], [6.812, 9.462, 17.99], [3.527, 6.864, 18.176], [1.643, 3.975, 20.008], [5.165, 0.247, 18.378], [3.412, 9.111, 23.379], [6.914, 5.331, 21.992], [1.663, 10.258, 23.801], [10.465, 2.74, 19.61], [5.161, 10.258, 23.802], [1.659, 7.816, 23.754], [8.664, 5.004, 23.808], [5.129, 5.396, 18.487], [3.402, 2.881, 19.703], [6.912, 9.11, 23.381], [8.869, 5.595, 16.426], [1.662, 6.445, 22.284], [6.913, 0.078, 21.987], [3.41, 7.856, 21.798], [8.493, 6.734, 20.159], [6.871, 6.807, 18.06], [0.242, 3.945, 17.926], [3.471, 9.475, 18.052], [8.74, 3.89, 19.73], [4.946, 0.21, 16.258], [0.193, 7.189, 12.584], [0.35, 10.309, 14.813], [6.628, 8.531, 15.136], [3.577, 1.625, 14.971], [4.491, 5.715, 15.864], [8.347, 7.844, 16.356], [6.834, 0.37, 15.172], [6.715, 4.646, 12.29], [0.179, 4.431, 15.795], [8.605, 3.206, 11.645], [1.591, 9.258, 19.721], [2.168, 8.549, 15.417], [4.306, 8.163, 16.2]]}, "structure_after_r2SCAN": {"cell_angstrom": [10.5, 10.5, 29.0], "elements": "O Si Si Si O O O Si O O O Si Si O Si O Si Si Si O Si O O Si O O O Si Si O O O O O Si O O Si O O Si O O O O Si O O Si O O O O Si O Si O O O Si Si O O Si O O O O O O O O O O O O O O O Hf O O O Hf O O O Hf O O Hf O Hf O O O O Hf O O O Hf O O Hf O O Hf Hf Hf O O O Hf O Hf O O O O O Hf Hf Hf Hf O O O Hf Hf O O Hf O O O Hf Hf Hf O Hf O O O O O O O O La La O La O Ca Ca O Ca Ca O O La", "tags": "001111000001101110010001101001100011101001111100110101001111100011011110122121111112121212212111211222211221211221212212121221111222122211212221111111111111111111", "positions_angstrom": [[3.377, 3.662, 5.87], [4.443, 4.417, 6.854], [7.359, 6.835, 8.846], [6.454, 8.409, 13.387], [7.199, 7.065, 12.969], [2.989, 6.203, 13.761], [4.053, 10.207, 8.318], [3.452, 9.07, 7.315], [10.32, 10.194, 5.683], [0.429, 7.787, 6.966], [9.6, 4.135, 7.181], [2.204, 9.682, 12.034], [3.945, 0.251, 9.838], [0.727, 4.237, 5.226], [3.663, 4.985, 14.715], [3.645, 1.777, 9.541], [1.021, 7.751, 15.891], [1.226, 7.245, 8.315], [0.24, 4.218, 8.3], [4.828, 8.14, 13.336], [5.361, 7.169, 6.798], [0.87, 9.965, 8.138], [9.397, 2.346, 5.192], [9.454, 8.568, 9.896], [0.763, 1.455, 9.869], [4.699, 8.564, 6.411], [5.529, 1.233, 13.318], [9.644, 3.925, 5.594], [10.428, 0.563, 8.813], [0.628, 9.466, 12.297], [9.375, 10.18, 9.655], [4.219, 6.012, 6.731], [7.773, 5.666, 7.825], [6.551, 6.678, 5.806], [0.846, 2.852, 10.687], [4.595, 4.161, 13.566], [10.231, 3.748, 9.758], [0.819, 9.331, 6.638], [6.899, 9.694, 12.558], [2.749, 7.837, 8.153], [1.814, 3.294, 6.072], [8.461, 7.992, 8.752], [0.271, 2.79, 12.153], [2.694, 0.16, 13.192], [4.802, 3.628, 10.908], [3.783, 7.104, 12.668], [6.019, 4.172, 6.461], [0.948, 5.666, 8.411], [6.234, 0.626, 11.988], [5.224, 0.092, 10.796], [9.992, 1.498, 7.56], [9.036, 8.03, 11.33], [1.41, 1.772, 5.662], [3.686, 3.326, 9.783], [2.364, 9.515, 6.187], [7.235, 5.285, 6.316], [2.663, 8.028, 11.982], [2.233, 3.694, 10.44], [0.459, 7.85, 9.656], [5.182, 4.595, 12.122], [7.718, 6.029, 11.86], [4.112, 3.984, 8.378], [5.928, 7.349, 8.326], [10.37, 1.303, 5.978], [7.245, 6.245, 10.33], [2.546, 3.894, 15.06], [1.483, 3.366, 7.67], [7.412, 1.527, 11.462], [2.665, 10.084, 10.549], [9.183, 5.449, 12.137], [4.58, 6.076, 11.718], [8.346, 4.826, 5.199], [10.429, 1.19, 17.978], [3.451, 5.375, 21.68], [10.45, 0.124, 21.677], [8.596, 1.453, 19.778], [6.95, 7.903, 21.49], [3.426, 4.359, 17.892], [5.191, 4.05, 19.645], [3.438, 8.218, 19.423], [5.256, 6.742, 19.787], [1.755, 1.499, 19.758], [8.866, 9.205, 19.126], [10.451, 3.901, 23.066], [1.456, 6.23, 16.211], [8.699, 2.608, 23.437], [6.832, 4.285, 17.8], [1.7, 1.238, 21.959], [3.495, 1.599, 17.87], [5.2, 7.86, 23.445], [3.451, 3.9, 23.062], [5.2, 9.304, 19.614], [5.202, 1.237, 21.96], [0.479, 8.757, 17.08], [10.379, 6.49, 18.242], [6.922, 1.569, 17.719], [3.449, 2.649, 21.476], [8.557, 0.332, 17.962], [5.242, 1.526, 19.796], [1.704, 5.048, 23.496], [3.45, 0.122, 21.674], [8.7, 6.493, 21.977], [1.7, 2.607, 23.43], [1.748, 0.832, 15.951], [1.714, 5.457, 18.239], [8.701, 10.304, 23.493], [10.451, 5.377, 21.684], [6.932, 8.123, 19.344], [10.45, 9.157, 23.072], [1.833, 0.336, 17.974], [1.809, 6.778, 19.843], [5.2, 2.606, 23.432], [10.443, 2.653, 21.478], [8.577, 5.43, 18.054], [5.201, 5.047, 23.495], [10.501, 8.061, 19.393], [10.442, 7.904, 21.491], [8.698, 7.861, 23.452], [10.323, 7.809, 14.713], [6.949, 2.651, 21.477], [8.883, 10.518, 15.931], [8.7, 1.24, 21.962], [6.935, 2.898, 19.344], [5.203, 6.489, 21.973], [6.952, 3.9, 23.065], [6.846, 9.511, 17.716], [3.554, 6.935, 17.878], [1.662, 4.028, 19.718], [5.199, 0.288, 18.125], [3.451, 9.156, 23.069], [6.952, 5.376, 21.682], [1.702, 10.303, 23.49], [10.492, 2.789, 19.317], [5.199, 10.302, 23.491], [1.698, 7.861, 23.444], [8.702, 5.049, 23.497], [5.164, 5.441, 18.122], [3.44, 2.944, 19.401], [6.951, 9.155, 23.071], [8.916, 5.61, 16.124], [1.701, 6.49, 21.974], [6.951, 0.122, 21.677], [3.448, 7.9, 21.488], [8.526, 6.764, 19.844], [6.921, 6.851, 17.736], [0.242, 3.996, 17.646], [3.498, 9.535, 17.788], [8.765, 3.931, 19.442], [4.948, 0.227, 16.017], [0.282, 7.145, 12.446], [0.347, 10.341, 14.606], [6.672, 8.663, 14.945], [3.613, 1.663, 14.773], [4.638, 5.685, 15.79], [8.391, 7.857, 16.094], [6.875, 0.472, 15.074], [6.801, 4.658, 12.202], [0.231, 4.453, 15.52], [8.612, 3.236, 11.529], [1.615, 9.313, 19.436], [2.213, 8.565, 15.141], [4.349, 8.242, 15.958]]}, "run_times": ["melt and quench of 2 cells with the learned potential PET-MAD, 64 runs (162 atoms): 2,109 to 5,651 s each on 4 vCPUs (AMD EPYC, Intel Xeon).", "r²SCAN relaxation, 128 runs (162 atoms): 99 to 1,797 s each on 16 vCPUs (AMD EPYC, Intel Xeon).", "HSE06 single point, 4 runs (162 atoms): 420 to 709 s each on 16 vCPUs (AMD EPYC)."]}